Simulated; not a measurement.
{"formula": "Co2GeO3", "space_group": "P-1", "property": "orbital make-up of the electronic states", "method": {"name": "r²SCAN+U (U = 2.3 eV on Co), with Löwdin's projections of the states", "program": "our DFT code", "known_error": "In our tests on eleven compounds of Cr to Ni, VASP's U, which acts on other orbitals than our DFT code's, gave the d states 1 to 9 points more of the valence edge, in one made the lowest empty state another band's, and moved the d states' centre up by up to 0.4 eV and the anion's p down by up to 0.6 in the five where those were compared, while another choice of orbitals often changes a share by 10 to 60% of itself."}, "notes": ["Our DFT code projects the states on free atoms' orbitals, made orthogonal by Löwdin's method, and our own script averages over energy, so counts and shares are approximate.", "A shell's centre is the mean energy of the middle 80% of its filled states, over all its element's atoms, and its marks are the means around their 10% and 90% points. Its count includes its share of the bonds, so a formally empty shell has one too.", "What a shell has below the lowest energy that is counted, as in the 2s bands of N, O and F, is left out, so its count can be short.", "Energies are from the valence-band top, and states are counted down to −12 eV, or −17 for Ge 4s. A shell may have gaps between its marks, so its centre is a mean and needn't be a level. Weight in a distant band can pull a mark far out, and the centre too.", "The U lowers the filled states of the shell that it acts on and raises the empty ones, so these figures depend on its size.", "The shares of the highest filled and the lowest empty state are means over any states that are degenerate with them. Those within 0.3 eV can differ, since a flatter band nearby can outweigh that state.", "The rest of the states lies in shells that aren't named, such as most elements' outer s, or in no orbital, as between the atoms. Most metals' empty p shells aren't projected on, so their neighbours' counts and shares take in part of that weight.", "The remaining notes are on the crystal's structure and ground state.", "In our tests on oxides, the gap in r²SCAN with a U missed measured ones by 0.5 eV on average, and was about as often too wide as too narrow.", "r²SCAN+U can choose the wrong magnetic order, or give one to a crystal that really has none."], "caution": "The crystal's structure or ground state is in some doubt; see the notes after the results.", "values": {"filled_shells": {"Co 3d": {"electrons_per_atom": 7.2, "centre_eV": -3.76, "lower_mark_eV": -6.3, "upper_mark_eV": -1.5}, "Ge 4s": {"electrons_per_atom": 1.3, "centre_eV": -5.87, "lower_mark_eV": -9.0, "upper_mark_eV": -0.6}, "Ge 4p": {"electrons_per_atom": 1.4, "centre_eV": -4.12, "lower_mark_eV": -6.8, "upper_mark_eV": -0.7}, "O 2p": {"electrons_per_atom": 5.1, "centre_eV": -4.33, "lower_mark_eV": -7.2, "upper_mark_eV": -1.5}}, "shares_within_0.3_eV_of_the_valence_band_top_percent": {"O 2p": 44, "Ge 4s": 21, "Ge 4p": 16, "Co 3d": 15, "the rest": 4}, "shares_within_0.3_eV_of_the_conduction_band_bottom_percent": {"Co 3d": 78, "Ge 4p": 7, "O 2p": 5, "Ge 4s": 1, "the rest": 9}, "shares_of_the_highest_filled_state_percent": {"O 2p": 48, "Ge 4s": 23, "Ge 4p": 14, "Co 3d": 11, "the rest": 4}, "shares_of_the_lowest_empty_state_percent": {"Co 3d": 62, "Ge 4p": 14, "O 2p": 5, "Ge 4s": 3, "the rest": 15}}, "structure": {"cell": {"a": 5.024, "b": 5.338, "c": 6.082, "alpha": 90.89, "beta": 92.87, "gamma": 113.14}, "sites": [["Co", "2i", 0.0222, 0.3579, 0.2044], ["Co", "2i", 0.2265, 0.9274, 0.3757], ["Ge", "2i", 0.3891, 0.3154, 0.7594], ["O", "2i", 0.0423, 0.2849, 0.8819], ["O", "2i", 0.1794, 0.2737, 0.4857], ["O", "2i", 0.3607, 0.9505, 0.718]], "relaxed_in": "r²SCAN+U (U = 2.3 eV on Co)", "starting_structure": "a calculated one from the Alexandria database"}, "ground_state": {"method": "r²SCAN+U", "program": "our DFT code", "energy_above_hull_meV_per_atom": 261, "magnetic_order": "antiferromagnetic"}, "notes_on_the_results": {"notes": ["The remaining notes are on the crystal's structure and ground state.", "The crystal's relaxation began in space group C2/c with 12 atoms in the primitive cell, and didn't keep that symmetry.", "The lowest calculated mixture of competing phases rests on the fitted energy of Co, with which that metal's compounds are usually off by 0.1 eV for each of its atoms, and seldom by over 0.3. Alloys and other metal-rich compounds of Co are left out in r²SCAN+U, and one of them might lower the mixture.", "The electrons with a U may settle in several states, and this is the lowest that a search found in this cell."]}, "run_times": {"this_property": ["Our DFT code, r²SCAN+U single point with density of states (24 atoms, 60 k-points, 594-point k-mesh for the density of states, spin-polarised): 3.4 min on 16 vCPUs (AMD EPYC)."]}}